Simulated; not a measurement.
{"formula": "GeSi2As3", "space_group": "C2/m", "property": "refractive index and optical absorption", "method": {"name": "r²SCAN+rVV10 by independent particles, moved to HSE06's gap, without excitons, local fields, phonons or spin–orbit coupling", "program": "dft", "known_error": "In our tests on 54 crystals with direct gaps over 1.2 eV, it missed the refractive index measured below the gap by 3% on average, while Abbe numbers were about a quarter too high, and absorption near the edge was often only half the measured."}, "notes": ["Local fields would lower the index and the absorption most for light polarised perpendicular to its layers. In our tests on four layered semiconductors, that index less the one within the layers was 0.2 to 0.6 too high, so a large birefringence may be half the real one, and a small one many times too small or of the wrong sign.", "The onsets share the error of HSE06's gap. In our tests on 150 semiconductors to which it gave 1 to 4 eV, HSE06 missed the measured gap by 0.3 eV on average, and was up to about 1 eV too narrow in ionic ones.", "Coordinates of k are in the reciprocal axes of the conventional cell."], "caution": "Some of these results are doubtful; see the notes after them.", "structure": {"cell": {"a": 16.132, "b": 3.707, "c": 9.63, "beta": 105.05}, "sites": [["Ge", "4i", 0.0682, 0, 0.0923], ["Si", "4i", 0.262, 0, 0.7066], ["Si", "4i", 0.3683, 0, 0.582], ["As", "4i", 0.0388, 0, 0.3325], ["As", "4i", 0.3344, 0, 0.3269], ["As", "4i", 0.3426, 0, 0.9507]], "relaxed_in": "r²SCAN+rVV10", "starting_structure": "a calculated one from the Open Quantum Materials Database"}, "values": {"refractive_index_at_long_wavelengths": 3.28, "electronic_permittivity": 10.8, "refractive_index_at_589_nm": 3.82, "refractive_index_at_589_nm_by_polarisation": {"at 23° from a": 3.74, "along b": 3.86, "at 38° from c": 3.85}, "birefringence_at_long_wavelengths": 0.166, "birefringence_at_589_nm": 0.112, "abbe_number": null, "onset_of_direct_absorption_at_1_per_μm_eV": 1.7, "onset_above_band_gap_eV": 0.45, "onset_of_direct_absorption_at_10_per_μm_eV": 2.51, "direct_absorption_at_589_nm_per_μm": 3.0, "efficiency_of_an_ideal_solar_cell_0.5_μm_thick_by_direct_absorption_percent": 18.1}, "ground_state": {"method": "r²SCAN+rVV10", "program": "dft", "energy_above_hull_meV_per_atom": 0, "magnetic_order": "none"}, "notes_on_the_results": {"notes": ["Every transition is moved up by 0.32 eV, which makes the least direct gap 1.54 eV, as in HSE06. The band gap in HSE06 is 1.25 eV, and without phonons nothing is absorbed between the two.", "The transition across r²SCAN+rVV10's least direct gap, at the zone-boundary point k = (1, 0, −0.5), is forbidden or nearly so: its Kane energy 2|p|²/m is under 0.01 eV. The first transition at that point whose mean Kane energy is 1 eV or more lies 0.41 eV higher.", "Some polarisation reaches 1 per μm at 1.66 eV, and at 2.05 eV all of them do, a spread of 0.39 eV. The first polarisation lies at 21° from a and the last at 32° from c, 86° apart.", "Up to 9 eV, the mean ε₂, smoothed, has a peak of 23 at 4.7 eV.", "Light of 589 nm lies above the direct gap, so the index there is the real part of a complex one, which we haven't tested and which can change fast with the wavelength. The mean index rises by 0.3677 from 656 to 486 nm, for an Abbe number of 7.7, which doesn't count, since the crystal absorbs at or near those wavelengths.", "Sunlight (AM1.5G) offers 37.5 mA/cm² above the band gap of 1.25 eV, of which a film 500 nm thick on a mirror, with no reflection at its front, absorbs 20.9 by direct transitions. With only the radiative loss of a perfect absorber with that gap, a film's efficiency would be 18.1%.", "The remaining notes are on the crystal's structure and ground state.", "At its size, the gap in r²SCAN+rVV10 is typically 20 to 40% too narrow, by our tests, and can be under half the real one."]}, "run_times": {"this_property": ["HSE06 single point with band energies (12 atoms, 60 k-points, bands at 6 k-points): 39 s on 16 vCPUs (AMD EPYC).", "r²SCAN+rVV10 single point with independent-particle optics, 2 runs (12 atoms, 60 k-points): 26 s (1 k-point for the optics, 18 empty bands) and 10 min (52 empty bands) on 4 vCPUs (AMD EPYC).", "Together these used 53 vCPU-minutes."]}}